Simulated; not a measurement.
{"formula": "BaSi2", "space_group": "Pnma", "property": "a calculation that gave no result", "of": {"calculation": "a search for hops in a learned potential", "settings": {"ion": "Ba", "by": "interstitial", "charge": 0}}, "method": {"name": "a search for hops in a learned potential, for the crystal as relaxed in r²SCAN", "program": "UPET 0.3.1, and the DFT code"}, "caution": "The crystal's structure or ground state is in some doubt; see the notes after the results.", "structure": {"cell": {"a": 9.019, "b": 6.762, "c": 11.604}, "sites": [["Ba", "4c", 0.0142, 0.25, 0.1922], ["Ba", "4c", 0.3418, 0.25, 0.9047], ["Si", "4c", 0.1981, 0.25, 0.4668], ["Si", "4c", 0.4141, 0.25, 0.5897], ["Si", "8d", 0.1948, 0.0733, 0.6446]], "relaxed_in": "r²SCAN", "starting_structure": "a measured one from the Crystallography Open Database"}, "ground_state": {"method": "r²SCAN", "program": "dft", "energy_above_hull_meV_per_atom": 0, "magnetic_order": "none"}, "notes_on_the_results": {"notes": ["No barrier is given for interstitial Ba in a neutral cell, since the search in the learned potential failed to reach the saddle of a hop that may decide the barrier, and a second search, in PET-OMat, gave no sound path either. So DFT had no sound path to calculate. The search ran in the learned potential PET-MAD, in a supercell of 48 atoms that repeats every 11.3 Å, with the crystal's lattice held. The interstitial and its saddles were then relaxed again in a cell of 288 atoms (21.4 Å), whose energies are given. The potential has no notion of charge. The interstitial can rest in several forms. Form A is at (0.05, 0.25, 0.95), with 5 Si at 3.11 to 3.58 Å and 2 Ba at 3.23 to 3.42 Å (2 atoms of Si have moved up to 2.0 Å). Form B, which is 0.43 eV higher, is at (0.03, 0.12, 0.91), with 5 Si at 2.95 to 3.43 Å and 3 Ba at 3.27 to 3.80 Å (1 atom of Si has moved 1.9 Å). Form C, which is 0.53 eV higher, is at (0.41, 0.03, 0.19), with 5 Si at 3.11 to 3.42 Å and 2 Ba at 3.22 to 3.65 Å (2 atoms of Si have moved up to 1.9 Å). Form D, which is 0.75 eV higher, is at (0.13, 0.25, 0.99), with 3 Si at 2.91 to 3.27 Å and 2 Ba at 3.09 to 3.21 Å. Energies are counted from the interstitial's lowest form. The interstitial's lowest hops are one from form A to form C, in which 2 atoms move together, by 3.79 and 2.23 Å, with its saddle at 0.79 eV (0.64 in the smaller cell); one from form A to form D, of 0.80 Å along ⟨201⟩, at 0.81 eV; one from form C to form C, in which 2 atoms move together, by 3.85 and 3.15 Å, at 1.06 eV; one from form B to form B, in which 2 atoms move, but not in step, by 4.43 and 2.78 Å, at 1.09 eV; one from form B to form C, of 3.77 Å, at 1.10 eV. Of 64 candidate hops, 22 were followed to a saddle, and 6 of those proved to be several hops in a row. The search dropped 4 of the 64 beforehand, for lying over about 5 eV halfway or for sliding to another resting place. As the potential relaxes them, without DFT, the hops that it followed to a saddle cross the crystal in the ab plane at 1.06 eV, which is at best an upper limit. That figure doesn't count as a value. Halfway along, and roughly relaxed by the potential in the smaller cell, one hop whose saddle wasn't reached lies at 0.49 eV. The search broke down there, so that is no result. The search was then repeated with PET-OMat as the potential. As the potential relaxes them, without DFT, the hops that it followed to a saddle cross the crystal along a at 0.91 eV, which is at best an upper limit. That figure doesn't count as a value. Halfway along, and roughly relaxed by the potential in the smaller cell, one hop whose saddle wasn't reached lies at 0.35 eV. The search broke down there, so that is no result. Every barrier, place, length and energy here, but the perfect crystal's, comes from structures that the learned potential relaxed and DFT didn't. Fixed settings of the search for hops, unless a run says otherwise: BFGS relaxes the defect's forms to 0.015 eV/Å or for 150 steps, whichever comes first. Each hop is first relaxed halfway along, in up to 5 of the roomiest ways past the atoms in between. Only hops that may bear on a barrier, and a few more, get a band, by one of those ways. Another way gets one only if its middle lies below that band's top, so a lower way can be missed. A band starts with 5 to 9 images between its ends, and has springs of 1 eV/Å² and the improved tangent. FIRE moves it to 0.3 eV/Å or for 25 steps, and then, with its top image climbing and looser limits for the others, to 0.04 eV/Å or for 80 steps. A band that passes a resting place is split there. A top image that hasn't settled is then moved on its own, by BFGS. A hop is given up if its ends relax to other places, if over 0.12 eV/Å is left on its top image, or if an atom jumps over 2.2 Å between images. In a larger cell BFGS relaxes each form and saddle to 0.01 eV/Å or for 110 steps, with a saddle kept from moving along its unstable mode, or along its band if none is found. It counts as lost there if its fastest atom's distance to one of its 4 nearest neighbours changes by over 0.3 Å. Any band still running 120 minutes into the search is stopped, and so is any relaxation at 180 minutes. Fixed settings of the denser bands in PET-MAD: up to 12 hops that still have no saddle, and may decide the easiest path or the barrier that was asked for, get such bands from two starts, and keep the lower. Those have 7 to 35 images between their ends, whatever number the run has set, and springs of 5 eV/Å². FIRE moves them whole for up to 250 steps, and only then do their top images climb, by BFGS. They are given up 220 minutes into the search, and in this potential the search's other two limits on time are 180 minutes longer than usual. Within one search, any second potential only recalculates the energies, with no atom moved, and its figures aren't given here.", "The remaining notes are on the crystal's structure and ground state.", "The crystal's relaxation moved far from the starting structure.", "At its size, the gap in r²SCAN is typically 20 to 40% too narrow, by our tests, and can be under half the real one."]}, "run_times": {"this_calculation": ["The learned potential PET-MAD, relaxations and nudged elastic bands for an interstitial's hops, then single points of the smaller cell in PET-OMat (49 atoms, at least 22 paths, minima and saddles relaxed again with 289 atoms): 77 min on 16 vCPUs (AMD EPYC).", "The learned potential PET-OMat, relaxations and nudged elastic bands for an interstitial's hops, then single points of the smaller cell in PET-MAD (49 atoms, at least 26 paths, minima and saddles relaxed again with 289 atoms): 2.1 h on 16 vCPUs (Intel Xeon).", "Together these used 55 vCPU-hours."]}}